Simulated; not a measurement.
{"formula": "PbNi6Mn2Te3O18", "space_group": "P6_3/m", "property": "electric field gradients and quadrupole couplings", "method": {"name": "r²SCAN+U (U = 2.4 eV on Ni and 1.7 eV on Mn)", "program": "our DFT code", "known_error": "In our tests on 74 crystals, none a known magnet or with a U, 83 quadrupole couplings lay typically 10% from the measured ones, but small ones can be far off, and in four salts with nearly degenerate d orbitals Fe's Mössbauer splittings were mostly 1.6 to 3 times too large."}, "notes": ["The gradients are for atoms at rest. Vzz is the tensor's principal value of largest size. A coupling is the size of eQVzz/h, for the isotope's tabulated quadrupole moment Q (Stone, IAEA, INDC(NDS)-0833, 2021). A site's number counts its element's sites in the structure's order.", "Spin–orbit coupling is left out, which can move the gradients at and beside Pb and Te. In our tests it moved some heavy elements' by next to nothing, and Bi's in Bi₂Se₃ by over half.", "The gradient at Ni is less sure than the known error says. In our repeats of gradients over 0.3 × 10²¹ V/m² that passed our other checks, our DFT code's and VASP's sizes differed by over a quarter at 17 of 48 sites of Ni and 12 of 44 of Ir, against 4% of all others.", "We haven't compared a gradient at Pb with measurement, so the known error doesn't cover it.", "The gradients are those of the magnetic state, whose order, uneven filling of the orbitals or slight distortion can give a site a gradient or an asymmetry that the structure's symmetry forbids. Where it makes a site's atoms differ, the largest is given. An NQR line leaves out the hyperfine field of that order, which would split it.", "The remaining notes are on the crystal's structure and ground state.", "In our tests on oxides, the gap in r²SCAN with a U missed measured ones by 0.5 eV on average, and was about as often too wide as too narrow.", "r²SCAN+U can choose the wrong magnetic order, or give one to a crystal that really has none."], "structure": {"cell": {"a": 9.308, "c": 8.83}, "sites": [["Pb", "2b", 0, 0, 0], ["Ni", "12i", 0.0126, 0.3604, 0.0894], ["Mn", "4f", "1/3", "2/3", 0.0603], ["Te", "6h", 0.3624, 0.3371, 0.25], ["O", "6h", 0.1336, 0.5526, 0.25], ["O", "6h", 0.2927, 0.1066, 0.25], ["O", "12i", 0.1003, 0.7945, 0.0911], ["O", "12i", 0.1294, 0.5231, 0.5876]], "relaxed_in": "r²SCAN+U (U = 2.4 eV on Ni and 1.7 eV on Mn)", "starting_structure": "a calculated one from the Materials Project"}, "values": {"sites": {"Pb": {"Vzz_1e21_V_per_m2": 22.6, "asymmetry": 0.0}, "Ni": {"Vzz_1e21_V_per_m2": -2.08, "asymmetry": 0.39, "isotope": "61Ni", "quadrupole_coupling_size_MHz": 8.14, "highest_NQR_line_MHz": 4.17}, "Mn": {"Vzz_1e21_V_per_m2": -3.86, "asymmetry": 0.0, "Vzz_axis": "along c", "isotope": "55Mn", "quadrupole_coupling_size_MHz": 30.8, "highest_NQR_line_MHz": 9.24}, "Te": {"Vzz_1e21_V_per_m2": 2.03, "asymmetry": 0.18}, "O1": {"Vzz_1e21_V_per_m2": 7.42, "asymmetry": 0.09, "isotope": "17O", "quadrupole_coupling_size_MHz": 4.59, "highest_NQR_line_MHz": 1.38}, "O2": {"Vzz_1e21_V_per_m2": 11.7, "asymmetry": 0.24, "isotope": "17O", "quadrupole_coupling_size_MHz": 7.26, "highest_NQR_line_MHz": 2.15}, "O3": {"Vzz_1e21_V_per_m2": 9.99, "asymmetry": 0.46, "isotope": "17O", "quadrupole_coupling_size_MHz": 6.18, "highest_NQR_line_MHz": 1.79}, "O4": {"Vzz_1e21_V_per_m2": 10.7, "asymmetry": 0.38, "isotope": "17O", "quadrupole_coupling_size_MHz": 6.62, "highest_NQR_line_MHz": 1.94}}}, "ground_state": {"method": "r²SCAN+U", "program": "our DFT code", "energy_above_hull_meV_per_atom": 0, "magnetic_order": "antiferromagnetic"}, "notes_on_the_results": {"notes": ["By Löwdin's projections, Mn's d orbitals hold 5.21 electrons, and dxy + dx²−y² − (dxz + dyz)/2 − dz² is −0.02, with z along the axis of Vzz. These counts move charge from anions to cations, so they compare only between sites with like neighbours, and to about 0.03 electron. A positive imbalance makes Vzz more positive, but uneven p orbitals, which aren't counted, often outweigh it."]}, "run_times": {"this_property": ["Our DFT code, r²SCAN+U single point with electric field gradients (60 atoms, 80 k-points, spin-polarised): 6.7 min on 16 vCPUs (Intel Xeon).", "Our DFT code, r²SCAN+U single point (60 atoms, 80 k-points, spin-polarised): 5.5 min on 16 vCPUs (Intel Xeon).", "Together these used 3.3 vCPU-hours."]}}